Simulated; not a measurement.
{"formula": "Ba2Au7Sn", "space_group": "P-4m2", "property": "orbital make-up of the electronic states", "method": {"name": "r²SCAN, with Löwdin's projections of the states", "program": "our DFT code", "known_error": "In our tests on 61 crystals, our DFT code and VASP agreed within 0.05 eV on a centre and 1 point on a share nine times in ten, but another choice of orbitals often changes a share by 10 to 60% of itself, and typically moves a centre by 0.1 eV, or by 0.3 for an early metal's d and 0.7 for a metal's p."}, "notes": ["Our DFT code projects the states on free atoms' orbitals, made orthogonal by Löwdin's method, and our own script averages over energy, so counts and shares are approximate.", "A shell's centre is the mean energy of the middle 80% of its filled states, over all its element's atoms, and its marks are the means around their 10% and 90% points. Its count includes its share of the bonds, so a formally empty shell has one too.", "Energies are from the Fermi level, and states are counted down to −12 eV, or −17 for Ba 5p, Sn 5s and Sn 5p. A shell may have gaps between its marks, so its centre is a mean and needn't be a level. Weight in a distant band can pull a mark far out, and the centre too.", "Densities of states are of both spins, and are converged to about 5%, except beside narrow peaks and in dips. Those at the Fermi level are averaged over about 0.1 eV, so beside a steep edge they take in its tail.", "The rest of the states lies in shells that aren't named, such as most elements' outer s, or in no orbital, as between the atoms. Most metals' empty p shells aren't projected on, so their neighbours' counts and shares take in part of that weight.", "The empty d shell of Ba is projected on for the shares, and not for the counts.", "The d shell of Ba is wide enough to take in part of the neighbours' states, so its weight at the Fermi level can be too high.", "These states are calculated without spin–orbit coupling, which would split Au 5d, Ba 5p and Sn 5p."], "structure": {"cell": {"a": 4.549, "c": 11.967}, "sites": [["Ba", "2g", 0, 0.5, 0.2371], ["Au", "1a", 0, 0, 0], ["Au", "1b", 0.5, 0.5, 0], ["Au", "1c", 0.5, 0.5, 0.5], ["Au", "2g", 0, 0.5, 0.6379], ["Au", "2g", 0, 0.5, 0.863], ["Sn", "1d", 0, 0, 0.5]], "relaxed_in": "r²SCAN", "starting_structure": "a calculated one from the Alexandria database"}, "values": {"filled_shells": {"Ba 5p": {"electrons_per_atom": 6.0, "centre_eV": -13.65, "lower_mark_eV": -13.8, "upper_mark_eV": -13.4}, "Au 5d": {"electrons_per_atom": 9.8, "centre_eV": -4.24, "lower_mark_eV": -5.6, "upper_mark_eV": -2.6}, "Sn 5s": {"electrons_per_atom": 1.7, "centre_eV": -7.15, "lower_mark_eV": -9.2, "upper_mark_eV": -1.9}, "Sn 5p": {"electrons_per_atom": 3.0, "centre_eV": -3.06, "lower_mark_eV": -6.2, "upper_mark_eV": -0.3}}, "states_at_the_fermi_level_per_eV_per_atom": 0.39, "mean_states_per_eV_per_atom_in_ranges_from_the_fermi_level": {"−1.5 to 0 eV": 0.34, "−0.3 to 0 eV": 0.37, "0 to 0.3 eV": 0.35, "0 to 1.5 eV": 0.4}, "shares_at_the_fermi_level_percent": {"Sn 5p": 26, "Ba 5d": 19, "Au 5d": 16, "Sn 5s": 1, "the rest": 38}, "states_at_the_fermi_level_per_eV_per_atom_of_its_element": {"Ba 5d": 0.38, "Au 5d": 0.09, "Sn 5s": 0.039, "Sn 5p": 1.01}}, "ground_state": {"method": "r²SCAN", "program": "our DFT code", "energy_above_hull_meV_per_atom": 41, "magnetic_order": "none"}, "notes_on_the_results": {"notes": ["Within 1.5 eV of the Fermi level the density of states, per eV and atom and averaged over about 0.1 eV, is highest (0.52) at +1.20 eV. Within 1.5 eV of the Fermi level it is lowest (0.28) at −1.45 eV."]}, "run_times": {"this_property": ["Our DFT code, r²SCAN single point with density of states, 2 runs (10 atoms, 192 k-points, 1,350-point k-mesh for the density of states): 41 to 44 s each on 16 vCPUs (AMD EPYC).", "Of these, the runs added for the analysis of the shells (methods run: r²SCAN) used 12 vCPU-minutes.", "Of these, the runs added for the analysis of the Fermi level (methods run: r²SCAN) used 11 vCPU-minutes.", "A calculation may also rest on runs that weren't added for it."]}}